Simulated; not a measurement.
{"fragment": "Zr(CH3)Cp", "formula": "ZrC6H8", "abbreviations": {"Cp": "cyclopentadienyl, C5H5"}, "face": "ZrSi₂(021)", "about": "Part of a network of reactions for the thermal atomic layer deposition of ZrSi2 on itself. The slab was cut from the crystal at rev-vdW-DF2's lattice (a = 3.698, b = 14.789, c = 3.674 Å), and is 8.9 Å thick, with its lowest 56% of atoms held and Si outermost. In rev-vdW-DF2 it had the lowest surface energy, by only 2.8%, of 36 endings of 9 low-index faces that aren't polar, each in its smallest cell, at chemical potentials midway between those of the film's equilibria with its two neighbouring solids. In rev-vdW-DF2's tests of this slab with Cl, CO and an adatom, a finer k-mesh than the energies' moved an energy of adsorption by up to 0.02 eV (1.3%), a wider cell (where the site was the same) by 0.03 eV (2.3%), and more held layers by 0.10 eV (7.1%), where the percentages are of those energies' mean size. By rev-vdW-DF2's static energies this ending would take up more Si even at the film's Si-poor limit, so a lone fragment here binds to a face that would probably be partly covered.", "method": "Plane-wave PAW DFT. rev-vdW-DF2 made the structures and vibrations, from starts that learned potentials proposed, and r²SCAN+rVV10, optB88-vdW and RPBE are single points on those structures. optB88-vdW is close kin to rev-vdW-DF2, so their agreement shows little, and RPBE has no dispersion, so it binds large fragments too weakly. A star marks what is adsorbed. Each fragment is alone in its cell on a clean face, where a film that grows is crowded and rough. Energies are electronic, with no zero-point energy unless they say so. The slab is Zr18Si36, with its lowest 30 atoms held, in a cell of 0.92 nm² by 27.5 Å, with a dipole correction. Its k-mesh is 2×2 shifted for structures and 3×3 for energies, which are extrapolated from a Gaussian smearing of 0.2 eV. Each energy had a search for lower electronic states. rev-vdW-DF2's also tested for a magnet, and the other methods have spin only where it found one. Free molecules and solids were relaxed in rev-vdW-DF2 too, in cells and meshes of their own, and each method has one cutoff for them and the slab. Atoms count as bonded within 1.22 times the sum of their covalent radii plus 0.1 Å, and hollows of different stacking aren't told apart. Wavenumbers are with the slab held still, so by the reduced mass the stretch of a bond to one of its atoms is too low, by up to about half where that atom is much the lighter.", "search": "The learned potential PET-MAD relaxed 112 starts, which were made by docking it at random sites. It then tried 96 changes to the lowest. Another learned potential relaxed 144 more starts. DFT relaxed 5 of the proposed structures.", "known_errors": ["Against 9 binding energies of H, O and small molecules on Ru, Rh and Ir, derived from measurements, the mean absolute error was 0.33 eV (29% of the mean size) in rev-vdW-DF2, 0.49 (43%) in r²SCAN+rVV10, 0.33 (29%) in optB88-vdW and 0.29 (25%) in RPBE. In rev-vdW-DF2, all of them were too strong. RPBE's error is mostly that of NH₃ and two alkanes, which it binds too weakly or not at all. In rev-vdW-DF2, 7 differences between them of over 0.2 eV (0.61 on average) were 25% off, and 100% had the right sign. So rev-vdW-DF2 missed our pass mark (0.2 eV and 25%, with differences under 50% off and 85% right in sign). Trends between faces are barely tested. No measured case had a halogen, a precursor or a large ligand, or was on Mo or a compound.", "In all 26 whole reactions that were checked against tabulated enthalpies (of metal halides, carbonyls and RuO₄), all four methods put the way from the gaseous precursor to the film too far uphill, by a mean 1.6 to 1.9 eV a molecule (47% to 57% of the mean size). Their spread doesn't show this error, and how it's shared among the steps is unknown.", "A random 75 early fragments were searched again, about three times as hard and from another seed. In rev-vdW-DF2 that found a state over 0.1 eV lower (3% of a mean formation energy) in 6 of them, by at most 0.8 eV. The larger ones among them had had about 50 to 65 starts on PET-MAD, where later ones have 112."], "first_starts_that_became_something_else_on_PET-MAD": {"Zr(Cp)* + CH3*": 5, "ZrH(cyclo[CCHCHCHCH])(CH3)*": 2}, "formation_energy_eV": {"reaction": "Zr(solid) + 6 CH4(g) → Zr(CH3)(Cp)* + 8 H2(g)", "rev-vdW-DF2": 3.5, "r²SCAN+rVV10": 3.98, "optB88-vdW": 3.49, "RPBE": 5.27, "range": "1.78 eV, 44% of their mean size (0.49 eV without RPBE)", "signs": "agree"}, "in_rev-vdW-DF2": {"bonded": "Zr to 3 Si and 3 Zr; C to 1 Zr; H to 1 Zr", "bonds_to_the_slab_Å": {"Zr1–Si(s)": [2.63, 2.71, 3.05], "Zr1–Zr(s)": [3.29, 3.5, 3.75], "C2–Zr(s)": [2.62], "H5–Zr(s)": [2.25]}, "own_bonds_Å": {"Zr1–C2": 2.32, "Zr1–C6": 2.52, "Zr1–C8": 2.51, "C6–C8": 1.42, "Zr1–C10": 2.51, "C8–C10": 1.42, "Zr1–C12": 2.54, "C10–C12": 1.42, "Zr1–C14": 2.55, "C6–C14": 1.42, "C12–C14": 1.42}, "bader_charge_e": 0.53, "bader_charges_e": {"Zr1": 1.62, "C2": -0.57, "C6": -0.17, "C8": -0.14, "C10": -0.15, "C12": -0.16, "C14": -0.14}, "work_function_eV": {"clean": 4.95, "with_it": 4.14}, "d_band_centre_of_the_bonded_atoms_when_clean_eV": 1.3, "largest_move_of_a_slab_atom_Å": 0.23, "wavenumbers_cm-1": "46 53 77 101 135 147 161 273 285 287 314 353 417 523 587 597 603 785 789 800 826 831 883 884 1001 1004 1047 1051 1119 1213 1245 1314 1354 1358 1385 1421 1423 2701 2889 2963 3115 3124 3134 3142 3152", "poses_and_their_eV_above_it_on_the_structures_mesh": [["Zr to 3 Si and 3 Zr; C to 1 Zr; H to 1 Zr", 0.0], ["Zr to 4 Si and 2 Zr; C to 1 Si", 0.0], ["Zr to 4 Si and 2 Zr; C to 1 Si and 1 Zr; H to 1 Zr", 0.04]], "structure_Å": "Zr1 0.00 0.00 1.12; C2 -0.43 2.21 1.66; H3 -1.28 2.06 2.35; H4 0.48 2.45 2.24; H5 -0.68 3.20 1.20; C6 -0.46 -1.16 3.31; H7 -1.49 -1.39 3.56; C8 0.23 0.04 3.62; H9 -0.18 0.89 4.15; C10 1.55 -0.05 3.09; H11 2.32 0.71 3.15; C12 1.68 -1.33 2.48; H13 2.58 -1.72 2.00; C14 0.44 -2.01 2.62; H15 0.23 -3.02 2.26; Si(s) 0.03 -0.08 -1.93; Zr(s) 2.33 -1.64 -1.32; Zr(s) -0.55 2.51 -0.94; Zr(s) -2.63 -0.58 -1.12; Si(s) -0.41 -2.15 -0.49; Si(s) 1.87 0.98 -0.45"}, "run_times": ["a search for a fragment's poses with the learned potential PET-MAD (69 atoms): 466 s on 16 vCPUs (AMD EPYC).", "relaxations with a learned potential, and not DFT (69 atoms): 44 s on one shared H100.", "rev-vdW-DF2 relaxation of a slab, 6 runs (54 to 69 atoms): 18 to 472 s each on 16 vCPUs (AMD EPYC, Intel Xeon).", "rev-vdW-DF2 single point on a slab, with a search for lower electronic states, 4 runs (54 to 69 atoms): 10 to 330 s each on 16 vCPUs (AMD EPYC, Intel Xeon).", "r²SCAN+rVV10 single point on a slab, with a search for lower electronic states, 2 runs (54 to 69 atoms): 145 to 227 s each on 16 vCPUs (Intel Xeon).", "optB88-vdW single point on a slab, with a search for lower electronic states, 2 runs (54 to 69 atoms): 64 to 75 s each on 16 vCPUs (Intel Xeon).", "RPBE single point on a slab, with a search for lower electronic states, 2 runs (54 to 69 atoms): 37 to 42 s each on 16 vCPUs (AMD EPYC, Intel Xeon).", "rev-vdW-DF2 force constants of an adsorbate by finite differences in the DFT code, 3 runs (69 atoms): 233 to 834 s each on 16 vCPUs (AMD EPYC, Intel Xeon)."]}